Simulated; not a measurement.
{"material": "amorphous Ti₃₈Zr₃₃Nb₂₉ oxide", "nominal_atomic_percent": {"Nb": 9.22, "O": 68.2, "Ti": 12.08, "Zr": 10.49}, "how_its_cells_were_made": "The learned potential PET-MAD-S 1.6 cooled 6 melts of about 100 atoms (starting temperature 3500 to 4200 K) at 78 to 93 K/ps, with its pressure corrected to DFT's, to 45% of their starting temperature, and then to 300 K in a few ps. VASP, in r²SCAN+rVV10 without spin, then relaxed each glass's atoms and volume at 0 K. Springs kept the hot anions from pairing. So fast a quench leaves more disorder than a real glass has, and the composition may really crystallise or unmix.", "cell": "Number 2 of 6. One cell's values scatter about the glass's.", "atoms_in_the_cell": {"Nb": 8, "O": 66, "Ti": 12, "Zr": 11}, "structure": {"method": "A learned potential's quench, last relaxed in r²SCAN+rVV10 by our DFT code.", "cubic_cell_side_angstrom": 10.412, "positions_angstrom": {"Nb": [[3.6, 2.67, 0.56], [4.66, 10.28, 3.24], [1.73, 5.25, 0.12], [3.37, 3.36, 3.87], [0.18, 9.45, 6.81], [0.63, 5.83, 6.22], [0.61, 2.19, 6.63], [0.22, 2.36, 2.17]], "O": [[4.98, 6.94, 3.05], [3.13, 5.15, 3.84], [2.88, 9.73, 8.28], [9.75, 5.91, 7.66], [3.91, 1.01, 4.57], [10.23, 8.97, 4.94], [9.73, 1.88, 5.29], [5.57, 9.29, 4.5], [2.83, 4.19, 9.17], [1.36, 4.02, 6.28], [7.97, 4.19, 0.42], [2.03, 3.52, 1.28], [7.12, 1.0, 5.99], [1.66, 2.72, 3.74], [5.14, 6.47, 5.51], [0.29, 0.67, 7.91], [3.05, 1.54, 9.69], [1.62, 9.45, 0.52], [9.01, 6.78, 10.36], [8.75, 2.14, 2.67], [4.76, 7.03, 8.04], [3.57, 1.03, 1.66], [1.34, 6.74, 4.56], [7.12, 8.53, 9.61], [6.78, 2.74, 4.24], [2.67, 5.86, 6.87], [0.67, 0.64, 2.9], [7.32, 1.58, 0.49], [2.55, 2.11, 7.12], [3.29, 8.51, 6.11], [10.36, 1.82, 0.4], [8.05, 0.66, 8.87], [9.93, 3.05, 7.81], [4.82, 9.16, 1.54], [6.97, 4.87, 5.84], [3.53, 5.83, 0.87], [4.09, 8.18, 9.88], [6.23, 6.46, 0.57], [5.5, 0.01, 9.68], [10.08, 8.93, 8.95], [6.86, 7.83, 7.19], [8.72, 9.25, 6.87], [9.79, 5.32, 4.98], [7.45, 8.54, 2.16], [5.41, 2.96, 10.38], [0.15, 4.53, 9.98], [6.9, 4.86, 2.6], [4.21, 3.42, 5.58], [1.56, 6.91, 9.55], [0.96, 6.37, 1.58], [8.79, 6.5, 2.81], [5.0, 4.43, 7.61], [0.03, 8.5, 2.63], [5.11, 1.73, 7.64], [10.28, 4.23, 2.57], [7.38, 5.77, 8.49], [4.63, 3.18, 2.42], [1.49, 0.17, 5.74], [7.27, 3.06, 8.11], [2.89, 8.99, 3.47], [8.09, 10.09, 4.19], [0.93, 7.75, 7.02], [5.46, 9.75, 7.05], [7.69, 7.7, 4.84], [9.12, 9.79, 0.64], [6.18, 0.78, 2.54]], "Ti": [[0.07, 5.85, 3.24], [8.15, 1.48, 4.44], [3.18, 4.02, 7.36], [4.7, 7.13, 1.18], [6.97, 9.43, 5.86], [9.62, 0.46, 9.62], [7.82, 5.85, 1.15], [6.38, 1.78, 9.11], [8.68, 8.49, 3.44], [1.15, 9.6, 3.79], [5.62, 8.7, 8.58], [6.01, 5.91, 7.2]], "Zr": [[3.41, 10.07, 0.05], [3.47, 7.17, 4.58], [8.52, 7.58, 8.41], [3.59, 0.31, 6.63], [6.14, 2.93, 6.28], [0.21, 8.12, 0.55], [2.85, 7.66, 8.06], [8.82, 4.35, 8.9], [7.01, 9.98, 0.79], [6.73, 2.89, 1.97], [6.64, 6.1, 4.19]]}}, "density": {"method": "The volume that VASP's r²SCAN+rVV10 gave after the learned potential's quench.", "known_error": "It was 4% from the measured density (root mean square) in 45 oxide glasses and dense films.", "g_per_cm3": 4.97}, "thermal_conductivity": {"method": "Calculated by the harmonic theory of Allen and Feldman, in r²SCAN+rVV10 without spin, by our plane-wave PAW DFT code. That relaxed the cell's atoms again at its volume, to 0.003 eV/Å, and found its force constants by perturbation theory, at 500 eV and Γ. They were interpolated to 4×4×4 wavevectors, with the long-ranged forces of the Born charges. A mode's diffusivity sums its couplings to the others by the heat flux, and we gave that sum's delta function a Gaussian's standard deviation of 1.2 meV, which is four spacings of the lower half of the modes. The modes have Bose–Einstein statistics, and the structure is frozen at every temperature. Anharmonicity, the long free paths of sound waves, any electrons' heat and a film's interfaces are left out.", "known_error": "It usually reads low, and it failed its check on films. For about 55 bulk oxide glasses at room temperature, it gave a median 0.8 of the measured value, and 0.65 to 1.1 for eight in ten. About a quarter of those were measured as diffusivities, which we multiplied by our own heat capacities. For 19 oxide and nitride films the median was 0.8 too, but that range was 0.5 to 1.6, and it predicted the changes between one laboratory's films no better than assuming none. In–Zn and In–Ga–Zn oxides read 0.45 to 0.75, and no oxide of Hf or Zr could be checked. Other temperatures are nearly unchecked, and the cold values can be much lower still, as Si₃N₄'s was at 100 K.", "at_300_k_w_per_m_k": 1.1, "along_x_y_and_z_at_300_k_w_per_m_k": [1.07, 1.14, 1.09], "by_temperature_w_per_m_k": {"100 K": 0.502, "150 K": 0.733, "200 K": 0.899, "250 K": 1.02, "300 K": 1.1, "400 K": 1.21, "500 K": 1.27, "600 K": 1.3}}, "dielectric_response": {"method": "Perturbation theory in r²SCAN+rVV10 by our DFT code, on a shifted 2×2×2 mesh, with the ions' part from the harmonic modes at Γ. One soft mode can dominate that part in a cell.", "known_error": "These weren't themselves checked against measurements. In 356 oxide cells both constants were a median 2% above those of a method in VASP, whose static constant erred by about 25% against measured oxides. That one was 1.6 to 1.8 times too high for five of nine films with much La or Zr, and only 0.4 to 0.6 of the four highest measured constants, those of Nb₂O₅, SrTa₂O₆, LaLuO₃ and a bismuth borate.", "electronic_dielectric_constant": 5.41, "static_dielectric_constant": 28.6, "mean_born_charges_e": {"Nb": 6.32, "O": -2.64, "Ti": 5.2, "Zr": 5.56}}, "run_times": ["r²SCAN+rVV10 relaxation, perturbation theory with a field and Allen–Feldman sums in our DFT code (97 atoms): 717 s on 16 vCPUs (Intel Xeon)."]}